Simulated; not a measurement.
{"series": "Loss of CF3 from Zn(CF3)Z as a radical, in the gas", "what_changes": "the ligand Z, which stays", "about": "These values are gathered from the members' own records, and the series may have further members that aren't given here. A pair of members is compared in the methods that have both. The methods disagree on it if two put it in opposite orders, each by more than any stated margin, and it's otherwise too close to tell if one is within that margin. Signs are counted likewise. A percentage is null where the mean size is within the margin. Agreement between methods doesn't show that they're right.", "quantities": [{"quantity": "the reaction's enthalpy at 298 K, in kJ/mol", "methods_and_checks": ["Single points, in Gaussian bases, on PBE0-D3(BJ) structures, with shared vibrational and spin–orbit terms. CCSD(T) is in a triple-zeta basis, with MP2's correction to quadruple zeta. A member may never have been made. The check that follows covers only the members that are marked as within it. On 36 measured main-group bond enthalpies (nearly all to H, halogens or alkyls, and none of them to Ga or In), ωB97M-V is off by a mean of 10 kJ/mol (3.1%), and passes the marks that were set beforehand."], "members": [{"member": "ZnH(CF3) (Z = H)", "note": "Bonds like this one missed the check: ωB97M-V puts the first bonds of ZnEt2, CdMe2 and HgMe2 15 to 26% over their measured values, and CCSD(T) is high too.", "ωB97M-V": 313.6, "PBE0-D3(BJ)": 287.3, "r²SCAN-D4": 284.0, "ωB97M(2)": 312.1, "CCSD(T)": 319.8}, {"member": "ZnMe(CF3) (Z = Me)", "note": "Bonds like this one missed the check: ωB97M-V puts the first bonds of ZnEt2, CdMe2 and HgMe2 15 to 26% over their measured values, and CCSD(T) is high too.", "ωB97M-V": 317.5, "PBE0-D3(BJ)": 291.6, "r²SCAN-D4": 288.9, "ωB97M(2)": 317.0, "CCSD(T)": 322.5}, {"member": "Zn(CF3)2 (Z = CF3, trifluoromethyl)", "note": "Bonds like this one missed the check: ωB97M-V puts the first bonds of ZnEt2, CdMe2 and HgMe2 15 to 26% over their measured values, and CCSD(T) is high too.", "ωB97M-V": 300.5, "PBE0-D3(BJ)": 274.5, "r²SCAN-D4": 271.2, "ωB97M(2)": 300.7, "CCSD(T)": 307.1}, {"member": "Zn(CF3)Cl (Z = Cl)", "note": "Bonds like this one missed the check: ωB97M-V puts the first bonds of ZnEt2, CdMe2 and HgMe2 15 to 26% over their measured values, and CCSD(T) is high too.", "ωB97M-V": 302.9, "PBE0-D3(BJ)": 278.1, "r²SCAN-D4": 276.7, "ωB97M(2)": 300.6, "CCSD(T)": 308.9}], "agreement": {"margin": 4.0, "all methods": {"on_each_member's_sign": {"agree": 4, "disagree": 0}, "on_each_pair's_order": {"agree": 4, "disagree": 0, "too_close_to_tell": 2}}, "PBE0-D3(BJ) against ωB97M-V": {"on_each_member's_sign": {"agree": 4, "disagree": 0}, "on_each_pair's_order": {"agree": 4, "disagree": 0, "too_close_to_tell": 2}, "mean_difference": -25.7, "mean_absolute_difference_as_percent_of_the_mean_size": 8.3, "mean_absolute_difference_in_changes_between_members_as_percent_of_their_mean_size": 7.5}, "r²SCAN-D4 against ωB97M-V": {"on_each_member's_sign": {"agree": 4, "disagree": 0}, "on_each_pair's_order": {"agree": 4, "disagree": 0, "too_close_to_tell": 2}, "mean_difference": -28.4, "mean_absolute_difference_as_percent_of_the_mean_size": 9.2, "mean_absolute_difference_in_changes_between_members_as_percent_of_their_mean_size": 17.7}, "ωB97M(2) against ωB97M-V": {"on_each_member's_sign": {"agree": 4, "disagree": 0}, "on_each_pair's_order": {"agree": 4, "disagree": 0, "too_close_to_tell": 2}, "mean_difference": -1.02, "mean_absolute_difference_as_percent_of_the_mean_size": 0.4, "mean_absolute_difference_in_changes_between_members_as_percent_of_their_mean_size": 13.8}, "CCSD(T) against ωB97M-V": {"on_each_member's_sign": {"agree": 4, "disagree": 0}, "on_each_pair's_order": {"agree": 4, "disagree": 0, "too_close_to_tell": 2}, "mean_difference": 5.95, "mean_absolute_difference_as_percent_of_the_mean_size": 1.9, "mean_absolute_difference_in_changes_between_members_as_percent_of_their_mean_size": 8.1}}}, {"quantity": "the length of the bond that breaks, in Å", "methods_and_checks": ["Relaxed in PBE0-D3(BJ), in the DFT code. On 33 measured gas-phase bond lengths, PBE0-D3(BJ) is off by a mean of 0.009 Å (0.5%), and passes the marks that were set beforehand."], "members": [{"member": "ZnH(CF3) (Z = H)", "PBE0-D3(BJ)": 1.983}, {"member": "ZnMe(CF3) (Z = Me)", "PBE0-D3(BJ)": 1.982}, {"member": "Zn(CF3)2 (Z = CF3, trifluoromethyl)", "PBE0-D3(BJ)": 1.975}, {"member": "Zn(CF3)Cl (Z = Cl)", "PBE0-D3(BJ)": 1.965}]}]}